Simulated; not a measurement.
{"formula": "Rb3Ag2Cl5", "space_group": "Immm", "property": "spin–orbit splittings at the band edges", "method": {"name": "r²SCAN with spin–orbit coupling", "program": "dft", "known_error": "In our tests on 11 semiconductors with no atom heavier than tellurium, r²SCAN's split-off energies were typically 5% under the measured ones (in Carrier and Wei, arXiv:cond-mat/0403409), while its gaps are usually too narrow, and its spin splittings have had only one test against measurement (Sakano et al., arXiv:1205.3005)."}, "notes": ["The bands, and so the gap, were made self-consistent with spin–orbit coupling, with no atom moved.", "The crystal has an inversion, which with time reversal keeps every level twofold, so no band's spins are split.", "Coordinates of k are in the reciprocal axes of the conventional cell.", "The remaining notes are on the crystal's structure and ground state.", "r²SCAN+rVV10 puts Cu's and Ag's filled d levels too high, so such a compound's gap is typically 1 to 2 eV too narrow, and can close."], "structure": {"cell": {"a": 3.97, "b": 5.485, "c": 24.874}, "sites": [["Rb", "2a", 0, 0, 0], ["Rb", "4j", 0.5, 0, 0.3869], ["Ag", "4j", 0.5, 0, 0.2101], ["Cl", "2c", 0.5, 0.5, 0], ["Cl", "4i", 0, 0, 0.2819], ["Cl", "4j", 0.5, 0, 0.1077]], "relaxed_in": "r²SCAN+rVV10", "starting_structure": "a calculated one, made by putting other elements into a structure from the Materials Project or the Crystallography Open Database and relaxing it with the learned potential PET-OMat"}, "values": {"r²SCAN_gap_without_the_coupling_eV": 2.69, "r²SCAN_gap_with_the_coupling_eV": 2.68, "valence_top_at": "zone-boundary point k = (0.5, 0.5, 0)", "conduction_bottom_at": "Γ", "valence_spin_splitting_meV": 0, "valence_spin_splitting_coefficient_α_eV_Å": 0, "conduction_spin_splitting_meV": 0, "conduction_spin_splitting_coefficient_α_eV_Å": 0}, "ground_state": {"method": "r²SCAN+rVV10", "program": "dft", "energy_above_hull_meV_per_atom": 10, "magnetic_order": "none"}, "notes_on_the_results": {"notes": ["Without the coupling, neither edge is a threefold level that lies clear of the other bands, so no split-off energy is given."]}, "run_times": {"this_property": ["r²SCAN single point, 2 runs (10 atoms): 5 s (48 k-points) and 15 s (160 k-points) on 4 vCPUs.", "r²SCAN single point with band energies, 2 runs (10 atoms, 48 k-points): 5 s (bands at 13 k-points) and 8 s (bands at 61 k-points) on 4 vCPUs (AMD EPYC).", "r²SCAN+SOC single point with band energies (10 atoms, 48 k-points, with a search for the band edges over many further k-points): 20 s on 16 vCPUs (Intel Xeon).", "Together these used 7.5 vCPU-minutes."]}}